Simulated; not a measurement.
{"formula": "Sr3Au3Sn2", "space_group": "Cmcm", "property": "Mössbauer parameters", "of": {"nucleus": "119Sn"}, "method": {"name": "r²SCAN", "program": "dft", "known_error": "In our tests its isomer shifts missed 27 measured ones by 0.12 mm/s on average, and its splittings were typically a quarter off, and too large for tin(II)."}, "notes": ["The parameters are for atoms at rest. Velocities are for the γ ray of 23.87 keV. The splitting has the sign of eQVzz, for the excited level's tabulated quadrupole moment Q of −132 mb (Stone, IAEA, INDC(NDS)-0833, 2021).", "The isomer shift is against CaSnO₃ or SnO₂, from the density at the nucleus by a straight line that is fitted to the measured shifts of 27 sites. How well it ranks similar crystals hasn't been tested.", "Spin–orbit coupling is left out, which can move the gradients at and beside Au and Sn. In our tests it moved some heavy elements' by next to nothing, and Bi's in Bi₂Se₃ by over half."], "structure": {"cell": {"a": 4.777, "b": 11.58, "c": 16.03}, "sites": [["Sr", "4c", 0, 0.1112, 0.25], ["Sr", "8f", 0, 0.4104, 0.1018], ["Au", "4c", 0, 0.8177, 0.25], ["Au", "8f", 0, 0.1108, 0.042], ["Sn", "8f", 0, 0.2944, 0.5983]], "relaxed_in": "r²SCAN", "starting_structure": "a calculated one from the Alexandria database"}, "values": {"sites": {"Sn": {"isomer_shift_mm_per_s": 1.98, "quadrupole_splitting_mm_per_s": -0.59, "Vzz_1e21_V_per_m2": 6.52, "asymmetry": 0.76, "Vzz_axis": "at 50° to its shortest bond (to Au)"}}}, "ground_state": {"method": "r²SCAN", "program": "dft", "energy_above_hull_meV_per_atom": 83, "magnetic_order": "none"}, "notes_on_the_results": {"notes": ["At Sn, a coarser mesh of k-points changes the quadrupole splitting by 0.03 mm/s.", "By Löwdin's projections, Sn's valence shell holds 1.42 s and 3.09 p electrons, of which the p orbital along the axis of Vzz holds 1.00 electrons, and the two across it 1.04 each on average. These counts move charge from anions to cations, so they compare only between sites with like neighbours, and to about 0.03 electron. In our tests an imbalance of under 0.2 electron followed the gradient poorly. In a few test crystals an s electron was worth about +3.6 mm/s of shift, and a p electron −0.4."]}, "run_times": {"this_property": ["r²SCAN single point with electric field gradients, 2 runs (16 atoms): 28 s (288 k-points) and 78 s (480 k-points) on 16 vCPUs (Intel Xeon).", "r²SCAN single point (16 atoms, 288 k-points): 55 s on 16 vCPUs (Intel Xeon).", "Together these used 43 vCPU-minutes."]}}